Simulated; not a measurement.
{"film": "amorphous Zn₂SiO₄", "guest": "Cs", "method": "Plane-wave PAW DFT in our DFT code, at Γ, in fixed periodic cells with one added atom of the guest. Many starts were proposed by a learned potential, and r²SCAN found every structure here, with a cutoff of 330 eV, coarse grids and a held total spin. Energies are single points at those structures, with a free spin and the program's search for lower electronic states, in r²SCAN, r²SCAN+rVV10 and PBEsol at 570 eV, and in HSE06 and DD-PBE0 at 510 eV. (The cutoffs are smooth, and the program's warnings quote their upper ends, 10% higher.) Another method may prefer another site, spin or path than r²SCAN's. DD-PBE0 is PBE0 with 1/ε∞ of exact exchange, here 0.32. A full shell with a wide gap was tested for a magnetic state only in r²SCAN. There is no spin–orbit coupling, and no thermal or zero-point term. A cell's highest filled and lowest empty Kohn–Sham levels are given where they lie at the guest, shifted for its images, which can put them outside the gap.", "cells": "The film is modelled by 5 periodic cells, with no surface, which were chosen from 8 for a low energy and a wide gap. They were quenched from the melt, with springs to keep hot anions from pairing: 5 by the learned potential NEP89, under 1 GPa, at a median of about 8 K/ps. The learned potential PET-MAD-S 1.6 then annealed each briefly and kept whichever of 320 or more local disturbances lowered it, and r²SCAN+rVV10 relaxed it to zero stress. This record uses 2 of them.", "check_against_measurements": "We found no measured energy of solution or charge level to check these against. Ten ions' bonds in silica, two silicate glasses and As₂Se₃ were a mean of 3.7% from those in X-ray absorption, and mostly too long, which missed our mark of 3%. The measured ions have compensating charges nearby, which these lack, and six are in a glass of another composition.", "known_errors": "Cells scatter by a median 0.14 eV, and in 10 trials another seed's first search moved the stablest energy by a mean of 0.15 eV (each about 6% of a typical one), and at worst by 0.65 eV. In cells four times as large, 9 energies at charge +1 moved by a mean of 0.02 eV (about 1%), 16 at +2 by 0.10 eV (2%), and 10 at higher charges by 0.25 eV (5%), and at worst by 0.53 eV. About a tenth of charged sites have a potential that is centred away from the guest, and can be further off. VASP's r²SCAN, at the same structures, differed from 21 energies of solution by a mean of 0.04 eV (1.5%). A search twice as hard found a site over 0.1 eV lower for 16 of 81 charges, and ended that much higher for 3. Real films have rarer and deeper sites, and other defects, than a few small cells do, and their density may differ.", "film_alone": {"atoms_in_a_cell": {"O": 64, "Si": 16, "Zn": 32}, "density_g_per_cm3": 4.56, "r²SCAN_permittivity_at_Γ_as_a_median_of_three_cells": {"static": 9.92, "optical": 3.15}, "gap_at_Γ_eV": {"r²SCAN": 2.85, "r²SCAN+rVV10": 2.79, "PBEsol": 2.27, "HSE06": 4.15, "DD-PBE0": 5.62}}, "definitions": "An energy of solution is that of moving one atom from its own crystal (bcc Cs, relaxed in each semilocal method on a dense mesh), or from the vacuum, to the lowest site found in a cell. Any electrons go to or from the middle of that method's gap. A real contact sets another Fermi level, and each eV higher adds the charge × 1 eV, so a negative energy needn't mean that the metal dissolves. A charge is the whole cell's, and needn't be the guest's oxidation state. Its images are corrected by Kumagai and Oba's scheme. Charges from 0 to +1 were tried. A learned potential relaxed over 100 starts in a cell, in its voids and its bonds, and at each charge r²SCAN relaxed the lowest few and some others. The guest replaces no atom, so a slow reaction with the film could end lower. A charge has values only if r²SCAN leaves no loose electron, hole or spin in the film in at least half of the cells, though the film's own bonds may take up or give a pair of electrons. A level under 0 or over the gap lies in a band. Two of the film's atoms count as bonded up to 0.33 Å over their covalent radii's sum, unless both are Si, Ge, B or P and they share two or more N, O or C neighbours. A bond is listed as broken or made only if their distance also changes by over 0.5 Å, and a metal's contacts with metals, Si or Ge aren't listed.", "stablest_charge_at_mid-gap": {"r²SCAN": "+1", "r²SCAN+rVV10": "+1", "PBEsol": "+1", "HSE06": "+1", "DD-PBE0": "+1"}, "its_mean_energy_of_solution_eV": {"from_its_crystal": {"r²SCAN": -2.19, "r²SCAN+rVV10": -2.66, "PBEsol": -2.23}, "from_the_free_atom": {"r²SCAN": -2.86, "r²SCAN+rVV10": -3.43, "PBEsol": -3.0, "HSE06": -2.64, "DD-PBE0": -2.88}}, "references'_moments_μB": {"the_free_atom": 1.0}, "methods_agree_on": {"the_sign_from_its_crystal": true, "the_sign_from_the_free_atom": true}, "by_charge": {"+1": {"mean_from_its_crystal_eV": {"r²SCAN": -2.19, "r²SCAN+rVV10": -2.66, "PBEsol": -2.23}, "mean_from_the_free_atom_eV": {"r²SCAN": -2.86, "r²SCAN+rVV10": -3.43, "PBEsol": -3.0, "HSE06": -2.64, "DD-PBE0": -2.88}, "r²SCAN_lowest_sites": {"cell 1": {"from_its_crystal_eV": -1.69, "charge_correction_in_that_eV": 0.24, "film's_bonds_changed": {"broken": {"Zn–O": 8}, "made": {"Zn–O": 6}}, "neighbours_Å": "O 2.76, O 2.89, O 2.91, O 2.91, O 2.97, O 3.00, O 3.15, O 3.19, O 3.28, Zn 3.35, O 3.44", "guest's_Bader_charge_e": 0.84, "cell's_moment_μB": 0, "atoms_within_3.6_Å_of_the_guest_xyz": "O -1.99 -0.01 1.91; O 1.37 -2.55 -0.08; O 1.32 1.97 -1.68; O 0.04 -0.18 -2.91; O 1.49 -0.89 2.41; O -2.79 0.91 -0.62; O 3.10 0.02 0.53; O 1.78 1.74 2.00; Si -3.15 0.08 0.77; Si 0.40 1.41 -2.90; Si 2.53 0.31 2.04; O -0.78 3.16 0.35; Zn 2.94 1.20 -1.02; Zn -1.99 -2.64 -0.55; O -1.21 -2.98 1.24; Zn 1.09 -2.75 1.85; Zn 3.13 -1.62 -0.42"}, "cell 2": {"from_its_crystal_eV": -2.68, "charge_correction_in_that_eV": 0.15, "film's_bonds_changed": {"broken": {"Zn–O": 16}, "made": {"Zn–O": 14}}, "neighbours_Å": "O 2.88, O 2.88, O 2.95, O 2.99, O 3.14, O 3.26, O 3.31, O 3.34, O 3.38", "guest's_Bader_charge_e": 0.87, "cell's_moment_μB": 0, "atoms_within_3.6_Å_of_the_guest_xyz": "O 1.27 -1.89 1.75; O -1.17 2.63 0.03; O -0.06 1.32 2.64; O 0.69 -0.66 -2.83; O 2.90 -0.86 -0.85; O -0.92 -3.08 0.52; O -0.98 -2.44 -2.01; O -3.27 -0.30 0.64; Si -0.05 -2.81 1.86; O 1.13 2.74 -1.62; Zn -2.96 1.67 0.28; Zn 3.05 -1.41 1.03; Si -0.77 -1.35 -3.16; O -1.11 -1.91 2.76; Zn 2.00 -2.01 -2.16; Si -0.18 3.47 -0.92"}}}}, "charges_with_no_value": {"0": "In r²SCAN an electron lies in the film, away from the guest, in most or all of the cells."}, "doubts": ["Some of these results are doubtful; see the notes after them."], "notes_on_the_results": {"doubts": ["At charge +1 in cell 1, the film ends 0.10 eV lower in r²SCAN once the guest is taken out again, and that gain isn't counted."]}, "run_times": ["the guest's starting places, by geometry alone, 2 runs: 7 to 8 s each on 4 vCPUs (AMD EPYC 9755).", "relaxations with a learned potential, and not DFT, 8 runs (113 atoms): 5 to 22 s each on one shared H100.", "relaxations at each charge, in r²SCAN at the searches' cutoff, in our DFT code, 2 runs (113 atoms): 40 to 51 s each on one H100.", "single points in r²SCAN, then r²SCAN+rVV10, then PBEsol, with the search for lower states, in our DFT code, 4 runs (112 to 113 atoms): 65 to 124 s each on 8 vCPUs (AMD EPYC, AMD EPYC 9755).", "single points in HSE06, then DD-PBE0, with the search for lower states, in our DFT code, 2 runs (112 atoms): 13 to 15 s each on one H200.", "relaxations at each charge, in r²SCAN at the searches' cutoff, in our DFT code, 2 runs: 1 s each on 4 vCPUs (AMD EPYC 9755).", "relaxations of the film with the guest taken out, in r²SCAN at the searches' cutoff, in our DFT code, 2 runs (112 atoms): 83 to 105 s each on 4 vCPUs (AMD EPYC 9755).", "single points in r²SCAN, with the search for lower states, in our DFT code, 2 runs (112 atoms): 54 to 56 s each on 8 vCPUs (AMD EPYC 9755).", "single points in HSE06, then DD-PBE0, with the search for lower states, in our DFT code, 2 runs (113 atoms): 14 to 17 s each on one H100.", "the free atom in r²SCAN, in our DFT code (1 atoms): 30 s on 8 vCPUs (AMD EPYC).", "the free atom in r²SCAN+rVV10, in our DFT code (1 atoms): 37 s on 8 vCPUs (AMD EPYC).", "the free atom in PBEsol, in our DFT code (1 atoms): 22 s on 8 vCPUs (AMD EPYC).", "the free atom in HSE06, in our DFT code (1 atoms): 32 s on 8 vCPUs (AMD EPYC).", "the free atom in DD-PBE0, in our DFT code (1 atoms): 42 s on 8 vCPUs (AMD EPYC 9755).", "the guest's own crystal, relaxed in r²SCAN, in our DFT code (1 atoms): 26 s on 8 vCPUs (AMD EPYC).", "the guest's own crystal, relaxed in r²SCAN+rVV10, in our DFT code (1 atoms): 19 s on 8 vCPUs (AMD EPYC).", "the guest's own crystal, relaxed in PBEsol, in our DFT code (1 atoms): 12 s on 8 vCPUs (AMD EPYC)."]}